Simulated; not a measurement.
{"step": "CH3N(CH3)CH2CHN(CH2)CH3* → CH3N(CH3)CH2CHN(CH2)CH2* + H*", "face": "NiSi₂(111)", "about": "Part of a network of reactions for the thermal atomic layer deposition of NiSi2 on itself. The slab was cut from the crystal at rev-vdW-DF2's lattice (a = 5.437 Å), and is 10.9 Å thick, with its lowest 50% of atoms held and Si outermost. In rev-vdW-DF2 it had the lowest surface energy of 18 endings of 9 low-index faces that aren't polar, each in its smallest cell, at chemical potentials midway between those of the film's equilibria with its two neighbouring solids. In rev-vdW-DF2's tests of this slab with Cl, CO and an adatom, a finer k-mesh than the energies' moved an energy of adsorption by up to 0.02 eV (2.5%), a wider cell (where the site was the same) by 0.009 eV (1.1%), and more held layers by 0.01 eV (1.2%), where the percentages are of those energies' mean size.", "method": "Plane-wave PAW DFT in our DFT code. rev-vdW-DF2 made the structures and vibrations, from starts that learned potentials proposed, and r²SCAN+rVV10, optB88-vdW and RPBE are single points on those structures. optB88-vdW is close kin to rev-vdW-DF2, so their agreement shows little, and RPBE has no dispersion, so it binds large fragments too weakly. A star marks what is adsorbed. Each fragment is alone in its cell on a clean face, where a film that grows is crowded and rough. Energies are electronic, with no zero-point energy unless they say so. The slab is Ni36Si72, with its lowest 54 atoms held, in a cell of 1.15 nm² by 30 Å, with a dipole correction. Its k-mesh is 2×2 shifted for structures and 3×3 shifted for energies, which are extrapolated from a Gaussian smearing of 0.2 eV. Each energy had a search for lower electronic states. rev-vdW-DF2's also tested for a magnet, and the other methods have spin only where it found one. Wavenumbers are with the slab held still, so by the reduced mass the stretch of a bond to one of its atoms is too low, by up to about half where that atom is much the lighter. Reactants and products are each at their lowest found, and apart, from runs that aren't among those timed here. Atoms count as bonded within 1.22 times the sum of their covalent radii plus 0.1 Å, and hollows of different stacking aren't told apart.", "search": "The learned potential PET-MAD began 18 scans and 40 guesses with the bonds half made, and refined the lowest, which it also tried at 24 other places. Another learned potential climbed from 32 copies of the lowest tops. DFT tried 3 of the lowest paths, and a lower one may exist. Moves between sites and conformers are taken to be faster than the step. One calculator jumped between all these structures, which is the likely cause of any warning on its trajectory's energy.", "known_errors": ["Against 15 barriers of small molecules on Ru, Rh, Ir and NiAl, derived from measurements (three are those of functionals that match molecular beams, one of them RPBE), the mean absolute error was 0.41 eV (46% of the mean size) in rev-vdW-DF2, 0.50 (55%) in r²SCAN+rVV10, 0.35 (39%) in optB88-vdW and 0.16 (18%) in RPBE. On average rev-vdW-DF2 put the 7 from the gas 0.56 eV (77%) too low, the 5 splittings on the surface 0.29 eV (31%) too low and the 3 recombinations 0.28 eV (22%) too high. In rev-vdW-DF2, 29 differences between them of over 0.2 eV (0.87 on average) were 58% off, and 86% had the right sign. So rev-vdW-DF2 missed our pass mark (0.2 eV and 25%, with differences under 50% off and 85% right in sign). RPBE met it. Trends between faces are barely tested. No measured case had a halogen, a precursor or a large ligand, or was on Mo or a silicide.", "A random 162 steps were searched again on PET-MAD alone, about three times as hard and from another seed. In rev-vdW-DF2 its top was over 0.1 eV lower (about 14% of a typical barrier) in 24, and that much higher in 11. Only 10 of the lower ones were converged saddles that lead to the products, and those were at most 0.5 eV lower.", "As a test of the program alone, VASP made r²SCAN+rVV10 single points on the same structures for 1099 steps of smaller fragments without spin. Its barriers differed from our DFT code's by a mean 0.004 eV (0.6% of their mean size), and by at most 0.03."], "outcome": "The top is a saddle that was converged on DFT's forces, with a negative curvature along its mode. DFT relaxations from its two sides gave the structures before and after it. Those could stop at 0.05 eV/Å, so either may be a shelf and no true minimum.", "top_above_the_reactants_eV": {"rev-vdW-DF2": 0.85, "r²SCAN+rVV10": 0.79, "optB88-vdW": 0.87, "RPBE": 0.64, "range": "0.23 eV, 29% of their mean size (0.08 eV without RPBE)"}, "reaction_energy_eV": {"rev-vdW-DF2": -0.32, "r²SCAN+rVV10": -0.45, "optB88-vdW": -0.32, "RPBE": -0.3, "range": "0.15 eV, 43% of their mean size (0.13 eV without RPBE)", "signs": "agree"}, "rates": {"about": "By transition-state theory, at kT/h over the highest in free energy of the top and the two sides, with no tunnelling, diffusion or count of equivalent paths. Where two fragments meet, a constant is per site, and is to be multiplied by both coverages. The adsorbate's atoms vibrate harmonically on a rigid slab, with imaginary modes and those under 50 cm⁻¹ raised to that, which understates the entropy of what is loosely bound.", "°C": [200, 300, 400], "forward": {"rev-vdW-DF2_zero_point_change_to_the_top_eV": -0.13, "rev-vdW-DF2_prefactor_over_the_top_at_300_°C_per_s": "6.0e+12", "log10_rate_constant_per_s": {"rev-vdW-DF2": [5.0, 6.4, 7.4], "r²SCAN+rVV10": [5.6, 6.9, 7.8], "optB88-vdW": [4.8, 6.2, 7.2], "RPBE": [7.2, 8.2, 9.0], "range": [2.4, 2.0, 1.8], "range_without_RPBE": [0.8, 0.7, 0.6]}}, "backward": {"rev-vdW-DF2_zero_point_change_to_the_top_eV": -0.03, "rev-vdW-DF2_prefactor_over_the_top_at_300_°C_per_s": "2.1e+13", "log10_rate_constant_per_s": {"rev-vdW-DF2": [1.1, 3.3, 4.8], "r²SCAN+rVV10": [0.4, 2.7, 4.3], "optB88-vdW": [0.9, 3.1, 4.7], "RPBE": [3.6, 5.3, 6.5], "range": [3.2, 2.6, 2.2], "range_without_RPBE": [0.7, 0.6, 0.5]}}}, "in_rev-vdW-DF2": {"apart": {"CH3N(CH3)CH2CHN(CH2)CH3*": "C to 1 Si (×2)", "CH3N(CH3)CH2CHN(CH2)CH2*": "C to 1 Si (×3)", "H*": "H to 1 Si"}, "along_the_path": {"before": {"eV_against_the_top_on_the_structures_mesh": -0.71, "parting_C5–H8_Å": 1.1, "bonded": "C to 1 Si (×2)"}, "top": {"eV_against_the_top_on_the_structures_mesh": 0.0, "parting_C5–H8_Å": 1.84, "bonded": "C to 1 Si (×2); H to 1 Si"}, "after": {"eV_against_the_top_on_the_structures_mesh": -0.02, "parting_C5–H8_Å": 2.27, "bonded": "C to 1 Si (×2); H to 1 Si"}}, "at_the_top": {"bonds_to_the_slab_Å": {"C1–Si(s)": [1.98], "H8–Si(s)": [1.55], "C9–Si(s)": [2.0]}, "own_bonds_Å": {"C1–N4": 1.47, "N4–C5": 1.32, "N4–C9": 1.48, "C9–C11": 1.53, "C11–N14": 1.46, "N14–C15": 1.46, "N14–C19": 1.46}, "bader_charge_e": -1.21, "bader_charges_e": {"C1": -0.25, "N4": -1.1, "C5": 0.56, "C9": -0.23, "C11": 0.32, "N14": -0.96, "C15": 0.34, "C19": 0.34}, "work_function_eV": {"clean": 4.74, "with_it": 3.45}, "largest_move_of_a_slab_atom_Å": 0.19, "wavenumbers_cm-1": "311i 41 56 68 118 138 147 169 247 253 280 322 344 381 400 436 467 482 532 591 677 708 764 784 839 865 925 953 1003 1032 1054 1084 1087 1135 1149 1154 1185 1244 1252 1273 1303 1355 1394 1395 1408 1422 1432 1436 1446 1448 1460 1517 1721 2811 2823 2833 2906 2935 2950 2969 2977 3003 3014 3019 3079 3207", "structure_Å": "C1 0.00 0.00 1.91; H2 0.78 -0.46 2.53; H3 -0.97 -0.45 2.16; N4 -0.05 1.44 2.23; C5 1.01 2.03 2.75; H6 0.92 3.04 3.12; H7 1.84 1.39 3.07; H8 2.17 2.69 1.50; C9 -1.28 2.19 1.93; H10 -2.12 1.49 2.08; C11 -1.46 3.46 2.76; H12 -2.48 3.83 2.52; H13 -0.77 4.24 2.41; N14 -1.26 3.29 4.20; C15 -2.20 2.34 4.78; H16 -3.26 2.64 4.63; H17 -2.05 1.34 4.35; H18 -2.01 2.27 5.86; C19 -1.34 4.59 4.86; H20 -1.12 4.47 5.93; H21 -2.34 5.06 4.76; H22 -0.59 5.27 4.43; Si(s) 0.37 -0.47 0.02; Si(s) 2.35 2.79 -0.04; Si(s) -1.46 2.69 0.00"}}, "run_times": ["a search for a fragment's poses with the learned potential PET-MAD (130 atoms): 986 s on 16 vCPUs (AMD EPYC).", "a search for a step's saddles with the learned potential PET-MAD (130 atoms): 2,725 s on 16 vCPUs (Intel Xeon).", "rev-vdW-DF2 search for a saddle and its ends in our DFT code, with the learned potential PET-MAD choosing the steps (130 atoms): 982 s on 16 vCPUs (AMD EPYC).", "rev-vdW-DF2 relaxation of a slab in our DFT code (108 atoms): 33 s on 16 vCPUs (AMD EPYC).", "rev-vdW-DF2 single point on a slab in our DFT code, with a search for lower electronic states, 3 runs (108 to 130 atoms): 26 to 338 s each on 16 vCPUs (AMD EPYC).", "r²SCAN+rVV10 single point on a slab in our DFT code, with a search for lower electronic states, 2 runs (108 to 130 atoms): 154 to 198 s each on 16 vCPUs (AMD EPYC).", "optB88-vdW single point on a slab in our DFT code, with a search for lower electronic states, 2 runs (108 to 130 atoms): 47 to 252 s each on 16 vCPUs (AMD EPYC, Intel Xeon).", "RPBE single point on a slab in our DFT code, with a search for lower electronic states, 2 runs (108 to 130 atoms): 34 to 172 s each on 16 vCPUs (AMD EPYC, Intel Xeon).", "searches for saddles and their ends with a learned potential, and not DFT (130 atoms): 8 s on one shared H100.", "rev-vdW-DF2 force constants of an adsorbate by finite differences in our DFT code, 4 runs (130 atoms): 685 to 1,296 s each on 16 vCPUs (AMD EPYC, Intel Xeon)."]}